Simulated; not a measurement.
{"formula": "MgAg6Sn2", "space_group": "P4_2/mnm", "property": "Bader charges", "method": {"name": "r²SCAN, with Bader's analysis of the density", "program": "our DFT code", "known_error": "In our tests on over 100 crystals, our DFT code's and VASP's mean charges of an element differed by 0.01 e in the median, and by about 0.3 e at most, in perchlorates, where our DFT code's match a calculation with all the electrons."}, "notes": ["Sites are numbered by element in the order of the structure's list, and are given only where an element's atoms differ by 0.05 e or more.", "A Bader charge is not an oxidation state: in a salt it's usually smaller, and in an alloy it also counts how the atoms share the space.", "Our own script averages the atoms' charges, and gives any maximum of the density on a bond between two like atoms of a non-metal or metalloid to those atoms.", "Electrons between the atoms, as in an electride, count as an atom's unless the density has a maximum there.", "The values leave out spin–orbit coupling.", "The remaining notes are on the crystal's structure and ground state.", "r²SCAN puts grey tin, the reference for Sn, about 0.1 eV per atom too far below white tin, the metal (against the real difference in Mehl et al., arXiv:2010.07168). So a metal's formation energy can be about 0.1 eV too high for each Sn atom, as our fit to measured intermetallics also finds, with a wide scatter. That changes its energy above the hull only where elemental Sn is a competing phase."], "values": {"mean_charges_e": {"Mg": 1.57, "Ag": -0.22, "Sn": -0.12}, "charges_of_unlike_sites_e": {"Ag1": -0.31, "Ag2": -0.18}, "mean_basin_volumes_Å3": {"Mg": 6.4, "Ag": 19.5, "Sn": 23.4}}, "structure": {"cell": {"a": 8.924, "c": 4.266}, "sites": [["Mg", "2a", 0, 0, 0], ["Ag", "4f", 0.3351, 0.3351, 0], ["Ag", "8i", -0.0001, 0.3354, 0], ["Sn", "4g", 0.3286, 0.6714, 0]], "relaxed_in": "r²SCAN", "starting_structure": "a calculated one from the Alexandria database"}, "ground_state": {"method": "r²SCAN", "program": "our DFT code", "energy_above_hull_meV_per_atom": 45, "magnetic_order": "none"}, "run_times": {"this_property": ["Our DFT code, r²SCAN single point with Bader charges (18 atoms, 252 k-points): 40 s on 4 vCPUs (AMD EPYC)."]}}